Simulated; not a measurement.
{"formula": "BaTl3", "space_group": "Cmcm", "property": "electric field gradients and quadrupole couplings", "method": {"name": "r²SCAN", "program": "dft", "known_error": "In our tests on 74 crystals, 83 quadrupole couplings of various elements lay typically 10% from the measured ones, and within 25% four times in five, though small ones can be far off."}, "notes": ["The gradients are for atoms at rest. Vzz is the tensor's principal value of largest size. A coupling is the size of eQVzz/h, for the isotope's tabulated quadrupole moment Q (Stone, IAEA, INDC(NDS)-0833, 2021). A site's number counts its element's sites in the structure's order.", "Spin–orbit coupling is left out, which can move the gradients at and beside Tl. In our tests it moved some heavy elements' by next to nothing, and Bi's in Bi₂Se₃ by over half.", "We haven't compared a gradient at Tl1 and Tl2 with measurement, so the known error doesn't cover it."], "caution": "Some of these results are doubtful; see the notes after them.", "values": {"sites": {"Ba": {"Vzz_1e21_V_per_m2": 1.07, "asymmetry": 0.72, "Vzz_axis": "along a", "isotope": "137Ba", "quadrupole_coupling_size_MHz": 6.11, "highest_NQR_line_MHz": 3.31}, "Tl1": {"Vzz_1e21_V_per_m2": 8.04, "asymmetry": 0.8}, "Tl2": {"Vzz_1e21_V_per_m2": 14.6, "asymmetry": 0.83}}}, "structure": {"cell": {"a": 7.119, "b": 14.141, "c": 5.248}, "sites": [["Ba", "4c", 0, 0.1911, 0.25], ["Tl", "4c", 0, 0.6253, 0.25], ["Tl", "8g", 0.2371, 0.9329, 0.25]], "relaxed_in": "r²SCAN", "starting_structure": "a calculated one from the Materials Cloud three-dimensional crystals database, as copied in the data set Massive Atomic Diversity"}, "ground_state": {"method": "r²SCAN", "program": "dft", "energy_above_hull_meV_per_atom": 4, "magnetic_order": "none"}, "notes_on_the_results": {"notes": ["At Ba, a coarser mesh of k-points changes the gradient by 7%.", "At Tl1 and Tl2, a coarser mesh of k-points may change the gradient by up to a quarter, or by 0.04 × 10²¹ V/m² where it is small.", "Where the asymmetry is near 1, Vzz's sign and axis say little."]}, "run_times": {"this_property": ["r²SCAN single point with electric field gradients, 2 runs (8 atoms): 10 s (720 k-points) and 14 s (1,408 k-points) on 16 vCPUs (AMD EPYC)."]}}